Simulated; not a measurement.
{"formula": "Mg2SnSiP4", "space_group": "I-4", "property": "infrared spectrum", "method": {"name": "r²SCAN, from the harmonic vibrations at Γ and the Born charges", "program": "dft", "known_error": "In our tests of r²SCAN on 200 measured infrared and Raman lines of 41 crystals, half of the frequencies were within 1.6% and nine in ten within 7%, soft ones worst, but no intensity was compared with a measurement."}, "notes": ["By symmetry, the optical modes are 3A, seen in Raman spectra alone; and 6B + 6E, seen in both Raman and infrared spectra.", "The lines are at their harmonic, transverse frequencies. Stability away from Γ wasn't calculated. Only some are described one by one, mostly the strongest. Intensities are areas, averaged over directions and for a mole of the formula as it's written. A relative one has the largest as 100. Brackets give the direction of the field that is absorbed. Only the main shares of the kinetic energy are given. A line with no motion named may still stretch bonds.", "The values leave out spin–orbit coupling.", "The remaining notes are on the crystal's structure and ground state.", "The gap in r²SCAN is typically 20 to 30% too narrow, by our tests."], "values": {"infrared_active_lines": 12, "strongest_line_cm-1": 462, "its_intensity_km_per_mol": 1145, "total_intensity_km_per_mol": 3579, "highest_polar_longitudinal_frequency_cm-1": 488, "lines": [{"frequency_cm-1": 110, "symmetry": "E (⊥ c)", "relative_intensity": 0, "raman_active": true, "kinetic_energy": "P 41%, Mg 27%, Sn 26%"}, {"frequency_cm-1": 281, "symmetry": "E (⊥ c)", "relative_intensity": 22, "raman_active": true, "kinetic_energy": "Mg 51%, P 23%"}, {"frequency_cm-1": 295, "symmetry": "B (∥ c)", "relative_intensity": 14, "raman_active": true, "kinetic_energy": "P 35%, Mg 31%, Sn 21%"}, {"frequency_cm-1": 327, "symmetry": "E (⊥ c)", "relative_intensity": 15, "raman_active": true, "kinetic_energy": "P 52%, Mg 44%"}, {"frequency_cm-1": 336, "symmetry": "B (∥ c)", "relative_intensity": 34, "raman_active": true, "kinetic_energy": "P 60%, Mg 36%"}, {"frequency_cm-1": 353, "symmetry": "E (⊥ c)", "relative_intensity": 77, "raman_active": true, "kinetic_energy": "P 62%, Mg 33%"}, {"frequency_cm-1": 451, "symmetry": "B (∥ c)", "relative_intensity": 46, "raman_active": true, "kinetic_energy": "Si 54%, P 46%", "motion": "stretches Si–P"}, {"frequency_cm-1": 462, "symmetry": "E (⊥ c)", "relative_intensity": 100, "raman_active": true, "kinetic_energy": "Si 57%, P 42%", "motion": "stretches Si–P"}], "all_absorbing_lines_cm-1": [110, 124, 161, 173, 281, 295, 327, 336, 353, 378, 451, 462], "their_relative_intensities": [1, 2, 1, 0, 22, 14, 15, 34, 77, 1, 46, 100]}, "structure": {"cell": {"a": 5.801, "c": 10.884}, "sites": [["Mg", "2a", 0, 0, 0], ["Mg", "2c", 0, 0.5, 0.25], ["Sn", "2b", 0, 0, 0.5], ["Si", "2d", 0, 0.5, 0.75], ["P", "8g", 0.2286, 0.2731, 0.866]], "relaxed_in": "r²SCAN", "starting_structure": "a calculated one from the Open Quantum Materials Database"}, "ground_state": {"method": "r²SCAN", "program": "dft", "energy_above_hull_meV_per_atom": 4, "magnetic_order": "none"}, "notes_on_the_results": {"notes": ["The Born charges, as means over directions and each element's atoms, are 1.93 for Mg, 2.60 for Sn, 2.34 for Si and −2.20 for P."]}, "run_times": {"this_property": ["r²SCAN DFPT Γ-point phonons, permittivity and Born charges with their ground state (8 atoms, 75 k-points, 144-point k-mesh for the field's response in a reduced basis): 2.0 min on 16 vCPUs (AMD EPYC)."]}}